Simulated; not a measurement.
{"material": "amorphous Sr₀.₆Si₀.₄O₁.₄ on 4H-SiC", "family": "amorphous insulators on GaN and silicon carbide", "design": {"channel": "4H-SiC", "host": "Sr", "guest": "Si", "share": 0.4, "nitrogen": 0}, "what": "one periodic stack of amorphous Sr₀.₆Si₀.₄O₁.₄ and 4H-SiC(0001), with two interfaces", "formula": "Sr25C120H24O71Si137", "method": "Quenched from the melt with the learned potential PET-MAD, and partly relaxed in r²SCAN with the channel's inner planes held. The barriers use this stack's line-up, HSE06 edges for the channel, and dielectric-dependent PBE0 edges for the vibrating glass. The channel is two mirrored halves, whose backs are capped with hydrogen and face each other across a gap.", "check_against_measurements": {"summary": "Barriers for holes were compared with 18 photoemission values from three groups, mostly of simple oxides on GaN. A change of insulator within one group's values was 0.63 eV off, against 1.03 eV for predicting no change, but among the metal oxides alone it was hardly better than predicting no change. Barriers for electrons failed the same check (1.6 eV off, no better than no change), and oxynitrides, the interface's own dipole and the other properties are unchecked.", "properties": {"barrier for holes": {"bar": "missed, with an error in a change of 0.63 eV, where 0.5 was allowed and predicting no change gives 1.03", "least_change_taken_as_resolved": "0.65 eV"}}, "failed": {"barrier for electrons": "an error in a change of 1.63 eV, against a bar of 0.50 and 1.60 for predicting no change"}}, "known_limit": "Against 12 measured cases on GaN and SiC, ten of this method's conduction edges were within about 0.8 eV, as often high as low. MgO's was about 3 eV too low, and that of an oxide of Al and Ti 1.5 eV too high. So a change in the barrier for electrons between insulators was no better than predicting none.", "caveats": ["By our own rule, a cell is partly crystallised if its cations' strongest Bragg peak is over half a perfect crystal's. Glassy ones have 0.15 to 0.4 of it, and some lie between.", "The hybrid's gaps of these glasses can miss those of real films by about 2 eV either way. Silica's is 9.9 eV against a measured 8.9 (Afanas'ev and Stesmans, 2000), and MgO's barriers on GaN are 2.3 eV for holes and 0.1 for electrons, against a measured 1.2 and 2.8 (Supardan and colleagues, 2019)."], "quench_ps": 14.1, "partly_crystallised": false, "strongest_bragg_peak_of_the_cations": 0.175, "barriers_ev": {"electrons": 0.727, "holes": 2.506}, "r2scan_gap_at_one_k_point_ev": 2.627, "largest_force_left_ev_angstrom": 0.052, "structure_from_learned_potential": {"lattice_angstrom": [[9.228, 5.328, 0.0], [-9.228, 5.328, 0.0], [0.0, 0.0, 47.585]], "sites_fractional": [["Si", 0.0002, 0.4981, 0.5748], ["Si", 0.1608, 0.8279, 0.5774], ["Si", 0.9992, 0.9984, 0.5737], ["Si", 0.1668, 0.3347, 0.5736], ["Si", 0.3279, 0.6626, 0.5739], ["Si", 0.3343, 0.1699, 0.5776], ["Si", 0.4989, 0.5043, 0.5783], ["Si", 0.6699, 0.8345, 0.5742], ["Si", 0.4975, 0.9992, 0.5792], ["Si", 0.6638, 0.3349, 0.5787], ["Si", 0.8322, 0.6688, 0.5752], ["Si", 0.8351, 0.1665, 0.5775], ["C", 0.1642, 0.6657, 0.5618], ["C", 0.3309, 0.9985, 0.5646], ["C", 0.1661, 0.1667, 0.563], ["C", 0.3337, 0.5002, 0.5617], ["C", 0.499, 0.8325, 0.5643], ["C", 0.4999, 0.3368, 0.5638], ["C", 0.6658, 0.6664, 0.5623], ["C", 0.8336, 0.0015, 0.5618], ["C", 0.6655, 0.1666, 0.5649], ["C", 0.8331, 0.5008, 0.5643], ["C", 0.999, 0.8321, 0.5619], ["C", 0.9983, 0.3321, 0.5619], ["Si", 0.166, 0.6667, 0.5226], ["Si", 0.3334, 0.0, 0.5241], ["Si", 0.1669, 0.1667, 0.5229], ["Si", 0.3339, 0.4999, 0.5225], ["Si", 0.4998, 0.8337, 0.5234], ["Si", 0.5001, 0.3339, 0.5239], ["Si", 0.6663, 0.6661, 0.5229], ["Si", 0.8333, 0.0006, 0.5226], ["Si", 0.6658, 0.1666, 0.5243], ["Si", 0.8329, 0.4999, 0.5235], ["Si", 1.0, 0.8329, 0.5226], ["Si", 0.9992, 0.3329, 0.5226], ["C", 0.1667, 0.5, 0.5099], ["C", 0.3333, 0.8333, 0.5099], ["C", 0.1667, 1.0, 0.5099], ["C", 0.3333, 0.3333, 0.5099], ["C", 0.5, 0.6667, 0.5099], ["C", 0.5, 0.1667, 0.5099], ["C", 0.6667, 0.5, 0.5099], ["C", 0.8333, 0.8333, 0.5099], ["C", 0.6667, 1.0, 0.5099], ["C", 0.8333, 0.3333, 0.5099], ["C", 0.0, 0.6667, 0.5099], ["C", 0.0, 0.1667, 0.5099], ["Si", 0.1667, 0.5, 0.4701], ["Si", 0.3333, 0.8333, 0.4701], ["Si", 0.1667, 1.0, 0.4701], ["Si", 0.3333, 0.3333, 0.4701], ["Si", 0.5, 0.6667, 0.4701], ["Si", 0.5, 0.1667, 0.4701], ["Si", 0.6667, 0.5, 0.4701], ["Si", 0.8333, 0.8333, 0.4701], ["Si", 0.6667, 1.0, 0.4701], ["Si", 0.8333, 0.3333, 0.4701], ["Si", 0.0, 0.6667, 0.4701], ["Si", 0.0, 0.1667, 0.4701], ["C", 0.1667, 0.6667, 0.4568], ["C", 0.3333, 0.0, 0.4568], ["C", 0.1667, 0.1667, 0.4568], ["C", 0.3333, 0.5, 0.4568], ["C", 0.5, 0.8333, 0.4568], ["C", 0.5, 0.3333, 0.4568], ["C", 0.6667, 0.6667, 0.4568], ["C", 0.8333, 0.0, 0.4568], ["C", 0.6667, 0.1667, 0.4568], ["C", 0.8333, 0.5, 0.4568], ["C", 0.0, 0.8333, 0.4568], ["C", 0.0, 0.3333, 0.4568], ["Si", 0.1667, 0.6667, 0.4172], ["Si", 0.3333, 0.0, 0.4172], ["Si", 0.1667, 0.1667, 0.4172], ["Si", 0.3333, 0.5, 0.4172], ["Si", 0.5, 0.8333, 0.4172], ["Si", 0.5, 0.3333, 0.4172], ["Si", 0.6667, 0.6667, 0.4172], ["Si", 0.8333, 0.0, 0.4172], ["Si", 0.6667, 0.1667, 0.4172], ["Si", 0.8333, 0.5, 0.4172], ["Si", 0.0, 0.8333, 0.4172], ["Si", 0.0, 0.3333, 0.4172], ["C", 1.0, 0.5, 0.404], ["C", 0.1667, 0.8333, 0.404], ["C", 0.0, 0.0, 0.404], ["C", 0.1667, 0.3333, 0.404], ["C", 0.3333, 0.6667, 0.404], ["C", 0.3333, 0.1667, 0.404], ["C", 0.5, 0.5, 0.404], ["C", 0.6667, 0.8333, 0.404], ["C", 0.5, 1.0, 0.404], ["C", 0.6667, 0.3333, 0.404], ["C", 0.8333, 0.6667, 0.404], ["C", 0.8333, 0.1667, 0.404], ["Si", 1.0, 0.5, 0.3643], ["Si", 0.1667, 0.8333, 0.3643], ["Si", 0.0, 0.0, 0.3643], ["Si", 0.1667, 0.3333, 0.3643], ["Si", 0.3333, 0.6667, 0.3643], ["Si", 0.3333, 0.1667, 0.3643], ["Si", 0.5, 0.5, 0.3643], ["Si", 0.6667, 0.8333, 0.3643], ["Si", 0.5, 1.0, 0.3643], ["Si", 0.6667, 0.3333, 0.3643], ["Si", 0.8333, 0.6667, 0.3643], ["Si", 0.8333, 0.1667, 0.3643], ["C", 0.1667, 0.6667, 0.351], ["C", 0.3333, 0.0, 0.351], ["C", 0.1667, 0.1667, 0.351], ["C", 0.3333, 0.5, 0.351], ["C", 0.5, 0.8333, 0.351], ["C", 0.5, 0.3333, 0.351], ["C", 0.6667, 0.6667, 0.351], ["C", 0.8333, 0.0, 0.351], ["C", 0.6667, 0.1667, 0.351], ["C", 0.8333, 0.5, 0.351], ["C", 0.0, 0.8333, 0.351], ["C", 0.0, 0.3333, 0.351], ["H", 0.1667, 0.6667, 0.3285], ["H", 0.3333, 0.0, 0.3285], ["H", 0.1667, 0.1667, 0.3285], ["H", 0.3333, 0.5, 0.3285], ["H", 0.5, 0.8333, 0.3285], ["H", 0.5, 0.3333, 0.3285], ["H", 0.6667, 0.6667, 0.3285], ["H", 0.8333, 0.0, 0.3285], ["H", 0.6667, 0.1667, 0.3285], ["H", 0.8333, 0.5, 0.3285], ["H", 0.0, 0.8333, 0.3285], ["H", 0.0, 0.3333, 0.3285], ["Si", 0.0008, 0.5018, 0.0016], ["Si", 0.1638, 0.8344, 0.9977], ["Si", 0.9978, 0.0034, 0.9986], ["Si", 0.1659, 0.3353, 0.001], ["Si", 0.3298, 0.6662, 0.0013], ["Si", 0.3347, 0.1697, 0.9984], ["Si", 0.4936, 0.5015, 0.9991], ["Si", 0.6666, 0.8377, 0.0009], ["Si", 0.4989, 0.0014, 0.0028], ["Si", 0.6667, 0.3369, 0.9996], ["Si", 0.8283, 0.6636, 0.9987], ["Si", 0.8314, 0.1675, 0.0012], ["C", 0.1657, 0.67, 0.0136], ["C", 0.3309, 0.0006, 0.0126], ["C", 0.167, 0.1686, 0.0124], ["C", 0.3301, 0.501, 0.0144], ["C", 0.4979, 0.8326, 0.0137], ["C", 0.5004, 0.3367, 0.0125], ["C", 0.6649, 0.6687, 0.012], ["C", 0.8315, 0.002, 0.0139], ["C", 0.6661, 0.1703, 0.0137], ["C", 0.8332, 0.5015, 0.013], ["C", 0.996, 0.8326, 0.0115], ["C", 0.9976, 0.3326, 0.0137], ["Si", 0.1665, 0.6677, 0.0531], ["Si", 0.3322, 0.0, 0.0526], ["Si", 0.167, 0.167, 0.0524], ["Si", 0.3328, 0.4998, 0.0534], ["Si", 0.4994, 0.8326, 0.0534], ["Si", 0.4999, 0.3338, 0.0524], ["Si", 0.6668, 0.6672, 0.0525], ["Si", 0.8333, 0.0002, 0.0532], ["Si", 0.6666, 0.1679, 0.0533], ["Si", 0.8333, 0.5007, 0.0529], ["Si", 0.9992, 0.8329, 0.052], ["Si", 0.9996, 0.3328, 0.0533], ["C", 0.1667, 0.5, 0.066], ["C", 0.3333, 0.8333, 0.066], ["C", 0.1667, 1.0, 0.066], ["C", 0.3333, 0.3333, 0.066], ["C", 0.5, 0.6667, 0.066], ["C", 0.5, 0.1667, 0.066], ["C", 0.6667, 0.5, 0.066], ["C", 0.8333, 0.8333, 0.066], ["C", 0.6667, 1.0, 0.066], ["C", 0.8333, 0.3333, 0.066], ["C", 0.0, 0.6667, 0.066], ["C", 0.0, 0.1667, 0.066], ["Si", 0.1667, 0.5, 0.1058], ["Si", 0.3333, 0.8333, 0.1058], ["Si", 0.1667, 1.0, 0.1058], ["Si", 0.3333, 0.3333, 0.1058], ["Si", 0.5, 0.6667, 0.1058], ["Si", 0.5, 0.1667, 0.1058], ["Si", 0.6667, 0.5, 0.1058], ["Si", 0.8333, 0.8333, 0.1058], ["Si", 0.6667, 1.0, 0.1058], ["Si", 0.8333, 0.3333, 0.1058], ["Si", 0.0, 0.6667, 0.1058], ["Si", 0.0, 0.1667, 0.1058], ["C", 0.1667, 0.6667, 0.1191], ["C", 0.3333, 0.0, 0.1191], ["C", 0.1667, 0.1667, 0.1191], ["C", 0.3333, 0.5, 0.1191], ["C", 0.5, 0.8333, 0.1191], ["C", 0.5, 0.3333, 0.1191], ["C", 0.6667, 0.6667, 0.1191], ["C", 0.8333, 0.0, 0.1191], ["C", 0.6667, 0.1667, 0.1191], ["C", 0.8333, 0.5, 0.1191], ["C", 0.0, 0.8333, 0.1191], ["C", 0.0, 0.3333, 0.1191], ["Si", 0.1667, 0.6667, 0.1588], ["Si", 0.3333, 0.0, 0.1588], ["Si", 0.1667, 0.1667, 0.1588], ["Si", 0.3333, 0.5, 0.1588], ["Si", 0.5, 0.8333, 0.1588], ["Si", 0.5, 0.3333, 0.1588], ["Si", 0.6667, 0.6667, 0.1588], ["Si", 0.8333, 0.0, 0.1588], ["Si", 0.6667, 0.1667, 0.1588], ["Si", 0.8333, 0.5, 0.1588], ["Si", 0.0, 0.8333, 0.1588], ["Si", 0.0, 0.3333, 0.1588], ["C", 1.0, 0.5, 0.1719], ["C", 0.1667, 0.8333, 0.1719], ["C", 0.0, 0.0, 0.1719], ["C", 0.1667, 0.3333, 0.1719], ["C", 0.3333, 0.6667, 0.1719], ["C", 0.3333, 0.1667, 0.1719], ["C", 0.5, 0.5, 0.1719], ["C", 0.6667, 0.8333, 0.1719], ["C", 0.5, 1.0, 0.1719], ["C", 0.6667, 0.3333, 0.1719], ["C", 0.8333, 0.6667, 0.1719], ["C", 0.8333, 0.1667, 0.1719], ["Si", 1.0, 0.5, 0.2117], ["Si", 0.1667, 0.8333, 0.2117], ["Si", 0.0, 0.0, 0.2117], ["Si", 0.1667, 0.3333, 0.2117], ["Si", 0.3333, 0.6667, 0.2117], ["Si", 0.3333, 0.1667, 0.2117], ["Si", 0.5, 0.5, 0.2117], ["Si", 0.6667, 0.8333, 0.2117], ["Si", 0.5, 1.0, 0.2117], ["Si", 0.6667, 0.3333, 0.2117], ["Si", 0.8333, 0.6667, 0.2117], ["Si", 0.8333, 0.1667, 0.2117], ["C", 0.1667, 0.6667, 0.2249], ["C", 0.3333, 0.0, 0.2249], ["C", 0.1667, 0.1667, 0.2249], ["C", 0.3333, 0.5, 0.2249], ["C", 0.5, 0.8333, 0.2249], ["C", 0.5, 0.3333, 0.2249], ["C", 0.6667, 0.6667, 0.2249], ["C", 0.8333, 0.0, 0.2249], ["C", 0.6667, 0.1667, 0.2249], ["C", 0.8333, 0.5, 0.2249], ["C", 0.0, 0.8333, 0.2249], ["C", 0.0, 0.3333, 0.2249], ["H", 0.1667, 0.6667, 0.2474], ["H", 0.3333, 0.0, 0.2474], ["H", 0.1667, 0.1667, 0.2474], ["H", 0.3333, 0.5, 0.2474], ["H", 0.5, 0.8333, 0.2474], ["H", 0.5, 0.3333, 0.2474], ["H", 0.6667, 0.6667, 0.2474], ["H", 0.8333, 0.0, 0.2474], ["H", 0.6667, 0.1667, 0.2474], ["H", 0.8333, 0.5, 0.2474], ["H", 0.0, 0.8333, 0.2474], ["H", 0.0, 0.3333, 0.2474], ["O", 0.3003, 0.6393, 0.6087], ["Sr", 0.1604, 0.7941, 0.8073], ["O", 0.8523, 0.1659, 0.6112], ["Sr", 0.4904, 0.3585, 0.6463], ["O", 0.9581, 0.8514, 0.8131], ["Si", 0.1645, 0.4927, 0.6227], ["O", 0.1752, 0.0665, 0.9084], ["O", 0.5924, 0.4727, 0.696], ["O", 0.8102, 0.1526, 0.966], ["O", 0.7834, 0.7869, 0.8982], ["O", 0.2763, 0.2635, 0.7232], ["O", 0.1634, 0.4812, 0.6557], ["Sr", 0.9046, 0.2972, 0.7147], ["O", 0.6436, 0.6555, 0.8497], ["O", 0.3291, 0.179, 0.6112], ["O", 0.404, 0.1673, 0.8764], ["Sr", 0.8042, 0.4546, 0.782], ["Sr", 0.0385, 0.169, 0.6442], ["O", 0.3753, 0.6062, 0.8335], ["O", 0.8515, 0.8611, 0.6555], ["O", 0.3118, 0.6507, 0.9662], ["Sr", 0.9553, 0.6184, 0.6472], ["O", 0.9838, 0.9785, 0.6087], ["O", 0.4836, 0.1189, 0.6778], ["O", 0.755, 0.4129, 0.7303], ["Sr", 0.505, 0.6709, 0.7863], ["O", 0.8467, 0.9487, 0.8508], ["O", 0.8721, 0.9178, 0.7661], ["Si", 0.7296, 0.8086, 0.8686], ["O", 0.1655, 0.3605, 0.9662], ["O", 0.515, 0.9203, 0.7726], ["O", 0.8892, 0.6624, 0.6988], ["O", 0.6671, 0.347, 0.6126], ["Sr", 0.1381, 0.1177, 0.7645], ["Sr", 0.4928, 0.2246, 0.7266], ["Si", 0.1616, 0.1453, 0.7004], ["O", 0.3424, 0.1719, 0.9647], ["O", 0.4778, 0.5082, 0.966], ["O", 0.8314, 0.6914, 0.6105], ["Sr", 0.3202, 0.3185, 0.9286], ["O", 0.1643, 0.8355, 0.9637], ["Si", 0.8378, 0.8399, 0.6228], ["Sr", 0.626, 0.427, 0.8742], ["O", 0.6631, 0.8628, 0.9655], ["O", 0.8614, 0.5043, 0.9204], ["O", 0.0184, 0.4919, 0.61], ["O", 0.4979, 0.5252, 0.6118], ["Sr", 0.8043, 0.1067, 0.7859], ["O", 0.3011, 0.9992, 0.7714], ["Sr", 0.133, 0.3905, 0.823], ["Sr", 0.3574, 0.004, 0.9343], ["Sr", 0.6935, 0.1865, 0.6434], ["O", 0.2378, 0.1715, 0.6698], ["O", 0.9863, 0.0104, 0.9655], ["Sr", 0.5201, 0.0183, 0.8641], ["O", 0.1428, 0.5388, 0.7309], ["O", 0.0402, 0.1324, 0.8138], ["O", 0.7252, 0.2565, 0.8706], ["Si", 0.1379, 0.4755, 0.7624], ["O", 0.4517, 0.9537, 0.7215], ["O", 0.5847, 0.1957, 0.7774], ["O", 0.1692, 0.3543, 0.6084], ["O", 0.6858, 0.3504, 0.9648], ["Si", 0.4562, 0.0358, 0.7856], ["O", 0.6024, 0.4637, 0.9233], ["O", 0.1057, 0.988, 0.7154], ["O", 0.0011, 0.3078, 0.7634], ["O", 0.3229, 0.8282, 0.6741], ["O", 0.1358, 0.8023, 0.6108], ["Si", 0.6651, 0.0101, 0.9533], ["O", 0.1278, 0.0112, 0.8527], ["Si", 0.756, 0.4948, 0.7006], ["Sr", 0.4909, 0.7778, 0.6406], ["O", 0.4939, 0.9872, 0.6135], ["Si", 0.7372, 0.4866, 0.9423], ["Si", 0.2374, 0.0376, 0.8795], ["O", 0.7154, 0.642, 0.7866], ["Sr", 0.0694, 0.6195, 0.8883], ["O", 0.0195, 0.4986, 0.9672], ["Si", 0.1651, 0.5072, 0.9537], ["Sr", 0.9799, 0.857, 0.9323], ["Sr", 0.359, 0.5189, 0.715], ["Si", 0.4693, 0.9642, 0.6864], ["O", 0.6133, 0.9618, 0.6763], ["O", 0.8734, 0.5236, 0.8499], ["O", 0.4253, 0.9802, 0.8178], ["Sr", 0.5537, 0.6736, 0.9275], ["O", 0.6954, 0.8406, 0.6093], ["O", 0.1576, 0.4956, 0.9207], ["O", 0.1176, 0.5656, 0.7881], ["O", 0.0077, 0.3872, 0.8668], ["O", 0.5213, 0.0024, 0.9682], ["Sr", 0.1259, 0.7724, 0.7258], ["Si", 0.9963, 0.9925, 0.8326], ["Sr", 0.8771, 0.2777, 0.9136], ["O", 0.0146, 0.1587, 0.6964], ["O", 0.7288, 0.0516, 0.7353], ["Si", 0.5662, 0.9204, 0.7392], ["O", 0.2873, 0.4694, 0.7683], ["O", 0.6481, 0.0217, 0.9206], ["Sr", 0.2752, 0.9895, 0.6426], ["O", 0.7912, 0.4058, 0.6757], ["O", 0.5678, 0.8039, 0.8721], ["O", 0.2431, 0.8858, 0.8843], ["O", 0.4229, 0.516, 0.8849], ["O", 0.5426, 0.7604, 0.7338], ["Si", 0.8614, 0.3645, 0.8502], ["Sr", 0.8275, 0.8839, 0.7081], ["Si", 0.8717, 0.7822, 0.7815], ["O", 0.8555, 0.3028, 0.8189], ["O", 0.8069, 0.6366, 0.9635], ["O", 0.9812, 0.7325, 0.7687], ["Si", 0.4773, 0.628, 0.8594]]}, "structure_after_r2scan": {"lattice_angstrom": [[9.228, 5.328, 0.0], [-9.228, 5.328, 0.0], [0.0, 0.0, 47.585]], "sites_fractional": [["Si", 0.0, 0.497, 0.5742], ["Si", 0.1617, 0.8276, 0.5773], ["Si", 0.9996, 0.9971, 0.5735], ["Si", 0.1669, 0.3335, 0.5733], ["Si", 0.3267, 0.6603, 0.5742], ["Si", 0.3344, 0.1687, 0.5776], ["Si", 0.4995, 0.5036, 0.5779], ["Si", 0.6716, 0.8333, 0.5743], ["Si", 0.4992, 0.9978, 0.5791], ["Si", 0.665, 0.333, 0.5784], ["Si", 0.8328, 0.667, 0.5745], ["Si", 0.8378, 0.1654, 0.5773], ["C", 0.1646, 0.6653, 0.5618], ["C", 0.3323, 0.998, 0.5647], ["C", 0.1664, 0.1656, 0.5629], ["C", 0.3339, 0.4992, 0.5617], ["C", 0.4993, 0.8302, 0.5647], ["C", 0.5005, 0.3355, 0.564], ["C", 0.6663, 0.6654, 0.5621], ["C", 0.8342, 0.0, 0.5617], ["C", 0.6671, 0.1652, 0.5649], ["C", 0.833, 0.4992, 0.5639], ["C", 0.9998, 0.8313, 0.5617], ["C", 0.9991, 0.3316, 0.5616], ["Si", 0.1662, 0.6667, 0.5226], ["Si", 0.3335, 0.9999, 0.5242], ["Si", 0.1669, 0.1664, 0.5229], ["Si", 0.3339, 0.4998, 0.5226], ["Si", 0.4998, 0.833, 0.5235], ["Si", 0.5002, 0.3337, 0.524], ["Si", 0.6662, 0.6658, 0.5228], ["Si", 0.8333, 0.0003, 0.5226], ["Si", 0.6662, 0.1663, 0.5243], ["Si", 0.8329, 0.4996, 0.5233], ["Si", 0.0002, 0.8328, 0.5226], ["Si", 0.9992, 0.3327, 0.5225], ["C", 0.1667, 0.5, 0.5099], ["C", 0.3333, 0.8333, 0.5099], ["C", 0.1667, 1.0, 0.5099], ["C", 0.3333, 0.3333, 0.5099], ["C", 0.5, 0.6667, 0.5099], ["C", 0.5, 0.1667, 0.5099], ["C", 0.6667, 0.5, 0.5099], ["C", 0.8333, 0.8333, 0.5099], ["C", 0.6667, 1.0, 0.5099], ["C", 0.8333, 0.3333, 0.5099], ["C", 0.0, 0.6667, 0.5099], ["C", 0.0, 0.1667, 0.5099], ["Si", 0.1667, 0.5, 0.4701], ["Si", 0.3333, 0.8333, 0.4701], ["Si", 0.1667, 1.0, 0.4701], ["Si", 0.3333, 0.3333, 0.4701], ["Si", 0.5, 0.6667, 0.4701], ["Si", 0.5, 0.1667, 0.4701], ["Si", 0.6667, 0.5, 0.4701], ["Si", 0.8333, 0.8333, 0.4701], ["Si", 0.6667, 1.0, 0.4701], ["Si", 0.8333, 0.3333, 0.4701], ["Si", 0.0, 0.6667, 0.4701], ["Si", 0.0, 0.1667, 0.4701], ["C", 0.1667, 0.6667, 0.4568], ["C", 0.3333, 0.0, 0.4568], ["C", 0.1667, 0.1667, 0.4568], ["C", 0.3333, 0.5, 0.4568], ["C", 0.5, 0.8333, 0.4568], ["C", 0.5, 0.3333, 0.4568], ["C", 0.6667, 0.6667, 0.4568], ["C", 0.8333, 0.0, 0.4568], ["C", 0.6667, 0.1667, 0.4568], ["C", 0.8333, 0.5, 0.4568], ["C", 0.0, 0.8333, 0.4568], ["C", 0.0, 0.3333, 0.4568], ["Si", 0.1667, 0.6667, 0.4172], ["Si", 0.3333, 0.0, 0.4172], ["Si", 0.1667, 0.1667, 0.4172], ["Si", 0.3333, 0.5, 0.4172], ["Si", 0.5, 0.8333, 0.4172], ["Si", 0.5, 0.3333, 0.4172], ["Si", 0.6667, 0.6667, 0.4172], ["Si", 0.8333, 0.0, 0.4172], ["Si", 0.6667, 0.1667, 0.4172], ["Si", 0.8333, 0.5, 0.4172], ["Si", 0.0, 0.8333, 0.4172], ["Si", 0.0, 0.3333, 0.4172], ["C", 1.0, 0.5, 0.404], ["C", 0.1667, 0.8333, 0.404], ["C", 0.0, 0.0, 0.404], ["C", 0.1667, 0.3333, 0.404], ["C", 0.3333, 0.6667, 0.404], ["C", 0.3333, 0.1667, 0.404], ["C", 0.5, 0.5, 0.404], ["C", 0.6667, 0.8333, 0.404], ["C", 0.5, 1.0, 0.404], ["C", 0.6667, 0.3333, 0.404], ["C", 0.8333, 0.6667, 0.404], ["C", 0.8333, 0.1667, 0.404], ["Si", 1.0, 0.5, 0.3643], ["Si", 0.1667, 0.8333, 0.3643], ["Si", 0.0, 0.0, 0.3643], ["Si", 0.1667, 0.3333, 0.3643], ["Si", 0.3333, 0.6667, 0.3643], ["Si", 0.3333, 0.1667, 0.3643], ["Si", 0.5, 0.5, 0.3643], ["Si", 0.6667, 0.8333, 0.3643], ["Si", 0.5, 1.0, 0.3643], ["Si", 0.6667, 0.3333, 0.3643], ["Si", 0.8333, 0.6667, 0.3643], ["Si", 0.8333, 0.1667, 0.3643], ["C", 0.1667, 0.6667, 0.351], ["C", 0.3333, 0.0, 0.351], ["C", 0.1667, 0.1667, 0.351], ["C", 0.3333, 0.5, 0.351], ["C", 0.5, 0.8333, 0.351], ["C", 0.5, 0.3333, 0.351], ["C", 0.6667, 0.6667, 0.351], ["C", 0.8333, 0.0, 0.351], ["C", 0.6667, 0.1667, 0.351], ["C", 0.8333, 0.5, 0.351], ["C", 0.0, 0.8333, 0.351], ["C", 0.0, 0.3333, 0.351], ["H", 0.1667, 0.6667, 0.3285], ["H", 0.3333, 0.0, 0.3285], ["H", 0.1667, 0.1667, 0.3285], ["H", 0.3333, 0.5, 0.3285], ["H", 0.5, 0.8333, 0.3285], ["H", 0.5, 0.3333, 0.3285], ["H", 0.6667, 0.6667, 0.3285], ["H", 0.8333, 0.0, 0.3285], ["H", 0.6667, 0.1667, 0.3285], ["H", 0.8333, 0.5, 0.3285], ["H", 0.0, 0.8333, 0.3285], ["H", 0.0, 0.3333, 0.3285], ["Si", 0.0027, 0.5011, 0.0014], ["Si", 0.1661, 0.8334, 0.9979], ["Si", 0.9989, 0.0032, 0.9983], ["Si", 0.1674, 0.3346, 0.001], ["Si", 0.3316, 0.6658, 0.0014], ["Si", 0.3361, 0.169, 0.9983], ["Si", 0.4952, 0.5009, 0.9987], ["Si", 0.6681, 0.8363, 0.001], ["Si", 0.5014, 0.0007, 0.0027], ["Si", 0.6684, 0.3356, 0.9997], ["Si", 0.8301, 0.6623, 0.9986], ["Si", 0.8329, 0.1667, 0.0013], ["C", 0.167, 0.6691, 0.0136], ["C", 0.3332, 0.0002, 0.0125], ["C", 0.1681, 0.1678, 0.0123], ["C", 0.3319, 0.5005, 0.0142], ["C", 0.4994, 0.8318, 0.0137], ["C", 0.5019, 0.3361, 0.0123], ["C", 0.6666, 0.6676, 0.0118], ["C", 0.8331, 0.0013, 0.0138], ["C", 0.6676, 0.1696, 0.0137], ["C", 0.835, 0.5008, 0.0128], ["C", 0.9975, 0.8322, 0.0112], ["C", 0.9989, 0.332, 0.0136], ["Si", 0.1666, 0.6675, 0.053], ["Si", 0.3328, 0.9999, 0.0525], ["Si", 0.1672, 0.1669, 0.0523], ["Si", 0.3331, 0.4997, 0.0532], ["Si", 0.4994, 0.8323, 0.0534], ["Si", 0.5001, 0.3337, 0.0522], ["Si", 0.667, 0.6669, 0.0524], ["Si", 0.8336, 0.0001, 0.0531], ["Si", 0.6668, 0.1678, 0.0533], ["Si", 0.8337, 0.5006, 0.0528], ["Si", 0.9992, 0.8327, 0.0518], ["Si", 0.9996, 0.3326, 0.0532], ["C", 0.1667, 0.5, 0.066], ["C", 0.3333, 0.8333, 0.066], ["C", 0.1667, 1.0, 0.066], ["C", 0.3333, 0.3333, 0.066], ["C", 0.5, 0.6667, 0.066], ["C", 0.5, 0.1667, 0.066], ["C", 0.6667, 0.5, 0.066], ["C", 0.8333, 0.8333, 0.066], ["C", 0.6667, 1.0, 0.066], ["C", 0.8333, 0.3333, 0.066], ["C", 0.0, 0.6667, 0.066], ["C", 0.0, 0.1667, 0.066], ["Si", 0.1667, 0.5, 0.1058], ["Si", 0.3333, 0.8333, 0.1058], ["Si", 0.1667, 1.0, 0.1058], ["Si", 0.3333, 0.3333, 0.1058], ["Si", 0.5, 0.6667, 0.1058], ["Si", 0.5, 0.1667, 0.1058], ["Si", 0.6667, 0.5, 0.1058], ["Si", 0.8333, 0.8333, 0.1058], ["Si", 0.6667, 1.0, 0.1058], ["Si", 0.8333, 0.3333, 0.1058], ["Si", 0.0, 0.6667, 0.1058], ["Si", 0.0, 0.1667, 0.1058], ["C", 0.1667, 0.6667, 0.1191], ["C", 0.3333, 0.0, 0.1191], ["C", 0.1667, 0.1667, 0.1191], ["C", 0.3333, 0.5, 0.1191], ["C", 0.5, 0.8333, 0.1191], ["C", 0.5, 0.3333, 0.1191], ["C", 0.6667, 0.6667, 0.1191], ["C", 0.8333, 0.0, 0.1191], ["C", 0.6667, 0.1667, 0.1191], ["C", 0.8333, 0.5, 0.1191], ["C", 0.0, 0.8333, 0.1191], ["C", 0.0, 0.3333, 0.1191], ["Si", 0.1667, 0.6667, 0.1588], ["Si", 0.3333, 0.0, 0.1588], ["Si", 0.1667, 0.1667, 0.1588], ["Si", 0.3333, 0.5, 0.1588], ["Si", 0.5, 0.8333, 0.1588], ["Si", 0.5, 0.3333, 0.1588], ["Si", 0.6667, 0.6667, 0.1588], ["Si", 0.8333, 0.0, 0.1588], ["Si", 0.6667, 0.1667, 0.1588], ["Si", 0.8333, 0.5, 0.1588], ["Si", 0.0, 0.8333, 0.1588], ["Si", 0.0, 0.3333, 0.1588], ["C", 1.0, 0.5, 0.1719], ["C", 0.1667, 0.8333, 0.1719], ["C", 0.0, 0.0, 0.1719], ["C", 0.1667, 0.3333, 0.1719], ["C", 0.3333, 0.6667, 0.1719], ["C", 0.3333, 0.1667, 0.1719], ["C", 0.5, 0.5, 0.1719], ["C", 0.6667, 0.8333, 0.1719], ["C", 0.5, 1.0, 0.1719], ["C", 0.6667, 0.3333, 0.1719], ["C", 0.8333, 0.6667, 0.1719], ["C", 0.8333, 0.1667, 0.1719], ["Si", 1.0, 0.5, 0.2117], ["Si", 0.1667, 0.8333, 0.2117], ["Si", 0.0, 0.0, 0.2117], ["Si", 0.1667, 0.3333, 0.2117], ["Si", 0.3333, 0.6667, 0.2117], ["Si", 0.3333, 0.1667, 0.2117], ["Si", 0.5, 0.5, 0.2117], ["Si", 0.6667, 0.8333, 0.2117], ["Si", 0.5, 1.0, 0.2117], ["Si", 0.6667, 0.3333, 0.2117], ["Si", 0.8333, 0.6667, 0.2117], ["Si", 0.8333, 0.1667, 0.2117], ["C", 0.1667, 0.6667, 0.2249], ["C", 0.3333, 0.0, 0.2249], ["C", 0.1667, 0.1667, 0.2249], ["C", 0.3333, 0.5, 0.2249], ["C", 0.5, 0.8333, 0.2249], ["C", 0.5, 0.3333, 0.2249], ["C", 0.6667, 0.6667, 0.2249], ["C", 0.8333, 0.0, 0.2249], ["C", 0.6667, 0.1667, 0.2249], ["C", 0.8333, 0.5, 0.2249], ["C", 0.0, 0.8333, 0.2249], ["C", 0.0, 0.3333, 0.2249], ["H", 0.1667, 0.6667, 0.2474], ["H", 0.3333, 0.0, 0.2474], ["H", 0.1667, 0.1667, 0.2474], ["H", 0.3333, 0.5, 0.2474], ["H", 0.5, 0.8333, 0.2474], ["H", 0.5, 0.3333, 0.2474], ["H", 0.6667, 0.6667, 0.2474], ["H", 0.8333, 0.0, 0.2474], ["H", 0.6667, 0.1667, 0.2474], ["H", 0.8333, 0.5, 0.2474], ["H", 0.0, 0.8333, 0.2474], ["H", 0.0, 0.3333, 0.2474], ["O", 0.2949, 0.6338, 0.6092], ["Sr", 0.2025, 0.791, 0.8045], ["O", 0.8604, 0.1644, 0.6108], ["Sr", 0.5012, 0.3606, 0.6447], ["O", 0.9991, 0.8487, 0.8111], ["Si", 0.1574, 0.4857, 0.6226], ["O", 0.1908, 0.0651, 0.9076], ["O", 0.6172, 0.4686, 0.6982], ["O", 0.8132, 0.151, 0.9659], ["O", 0.8082, 0.7771, 0.8962], ["O", 0.3068, 0.2539, 0.723], ["O", 0.1466, 0.4652, 0.6554], ["Sr", 0.946, 0.3021, 0.7134], ["O", 0.6583, 0.6416, 0.8488], ["O", 0.3293, 0.1767, 0.6113], ["O", 0.4242, 0.1634, 0.8762], ["Sr", 0.8427, 0.4533, 0.7818], ["Sr", 0.0558, 0.1675, 0.644], ["O", 0.3971, 0.6054, 0.833], ["O", 0.8595, 0.848, 0.6554], ["O", 0.3148, 0.6512, 0.9662], ["Sr", 0.96, 0.6201, 0.6464], ["O", 0.9856, 0.9761, 0.6085], ["O", 0.5008, 0.11, 0.6792], ["O", 0.7878, 0.4089, 0.7304], ["Sr", 0.5469, 0.6737, 0.7876], ["O", 0.8676, 0.931, 0.8475], ["O", 0.9068, 0.9127, 0.7648], ["Si", 0.7522, 0.797, 0.8668], ["O", 0.1681, 0.3594, 0.9661], ["O", 0.5529, 0.9201, 0.7726], ["O", 0.9129, 0.6574, 0.6986], ["O", 0.6694, 0.3422, 0.6125], ["Sr", 0.1698, 0.1101, 0.764], ["Sr", 0.5241, 0.2144, 0.7274], ["Si", 0.1914, 0.1403, 0.6998], ["O", 0.3436, 0.1698, 0.9646], ["O", 0.4817, 0.508, 0.9655], ["O", 0.8329, 0.6871, 0.6099], ["Sr", 0.3274, 0.3196, 0.9288], ["O", 0.1687, 0.834, 0.9638], ["Si", 0.8426, 0.8359, 0.6226], ["Sr", 0.6473, 0.4184, 0.8751], ["O", 0.6666, 0.86, 0.9655], ["O", 0.8637, 0.493, 0.9198], ["O", 0.015, 0.4889, 0.6094], ["O", 0.4993, 0.5259, 0.6116], ["Sr", 0.84, 0.1068, 0.7847], ["O", 0.3455, 0.0066, 0.7714], ["Sr", 0.1583, 0.3836, 0.8236], ["Sr", 0.3637, 0.0027, 0.9351], ["Sr", 0.7051, 0.1834, 0.6431], ["O", 0.263, 0.1761, 0.6687], ["O", 0.9887, 0.0106, 0.9651], ["Sr", 0.5401, 0.0116, 0.8658], ["O", 0.1841, 0.533, 0.7304], ["O", 0.0665, 0.1252, 0.8129], ["O", 0.7478, 0.2474, 0.87], ["Si", 0.1796, 0.4701, 0.762], ["O", 0.4777, 0.9402, 0.7216], ["O", 0.6289, 0.1955, 0.7782], ["O", 0.1685, 0.3518, 0.6081], ["O", 0.6896, 0.3468, 0.965], ["Si", 0.4974, 0.0372, 0.7861], ["O", 0.6093, 0.4591, 0.9233], ["O", 0.1406, 0.98, 0.7128], ["O", 0.0472, 0.3004, 0.7627], ["O", 0.3339, 0.8215, 0.6749], ["O", 0.1396, 0.8049, 0.6109], ["Si", 0.6699, 0.0073, 0.9533], ["O", 0.152, 0.0065, 0.8523], ["Si", 0.781, 0.489, 0.7012], ["Sr", 0.4947, 0.7666, 0.6394], ["O", 0.4978, 0.9855, 0.6135], ["Si", 0.7438, 0.4816, 0.9424], ["Si", 0.2577, 0.0344, 0.8796], ["O", 0.7539, 0.6377, 0.7853], ["Sr", 0.0803, 0.6173, 0.888], ["O", 0.0237, 0.4984, 0.9669], ["Si", 0.1701, 0.5073, 0.9538], ["Sr", 0.9942, 0.859, 0.9332], ["Sr", 0.4129, 0.5144, 0.7175], ["Si", 0.4859, 0.9541, 0.6865], ["O", 0.6247, 0.9486, 0.6745], ["O", 0.8904, 0.5135, 0.8492], ["O", 0.4625, 0.9779, 0.818], ["Sr", 0.5781, 0.6739, 0.9274], ["O", 0.7011, 0.8393, 0.6094], ["O", 0.1638, 0.4941, 0.9208], ["O", 0.1508, 0.5566, 0.7873], ["O", 0.0307, 0.385, 0.8671], ["O", 0.527, 0.001, 0.968], ["Sr", 0.1583, 0.7614, 0.722], ["Si", 0.024, 0.984, 0.8311], ["Sr", 0.8935, 0.2754, 0.9143], ["O", 0.0415, 0.149, 0.6968], ["O", 0.7598, 0.0542, 0.7339], ["Si", 0.6009, 0.9185, 0.7389], ["O", 0.3329, 0.4721, 0.7683], ["O", 0.6557, 0.0155, 0.9204], ["Sr", 0.2934, 0.9874, 0.6422], ["O", 0.8095, 0.4007, 0.6755], ["O", 0.5953, 0.8005, 0.8711], ["O", 0.2631, 0.8832, 0.8851], ["O", 0.4371, 0.516, 0.8852], ["O", 0.5864, 0.7617, 0.7344], ["Si", 0.8847, 0.3571, 0.8499], ["Sr", 0.8586, 0.8758, 0.7082], ["Si", 0.9098, 0.7781, 0.7799], ["O", 0.8882, 0.2988, 0.8188], ["O", 0.8116, 0.6341, 0.9628], ["O", 0.0208, 0.7315, 0.7666], ["Si", 0.4959, 0.6239, 0.8592]]}, "definitions": "The barrier for holes is the channel's valence edge less the insulator's, and that for electrons is the insulator's conduction edge less the channel's. By our own rule, the glass's valence edge passes over one filled level for every 20 anions, which in oxides usually puts it 0.2 to 0.7 eV under the highest, and with nitrogen can put it further. Its conduction edge passes over up to as many empty levels that are spread over fewer than ten atoms.", "run_times": ["r²SCAN and HSE06 on the channel's crystal (8 atoms): 8 s on 16 vCPUs (Intel Xeon).", "melt, quench and vibrations of the glass with PET-MAD, 6 runs (108 atoms): 1,565 to 3,192 s each on 4 vCPUs (AMD EPYC).", "r²SCAN relaxation of the glass in the DFT code, 6 runs (108 atoms): 127 to 496 s each on 16 vCPUs (AMD EPYC, Intel Xeon).", "levels of the glass in the DFT code, once with HSE06 and twice with dielectric-dependent PBE0, 6 runs (108 atoms): 203 to 370 s each on 16 vCPUs (AMD EPYC, Intel Xeon).", "melt and quench of the insulator on the channel with PET-MAD, 10 runs (281 atoms): 1,185 to 1,636 s each on 16 vCPUs (AMD EPYC).", "r²SCAN relaxation of the stack in the DFT code, 10 runs (377 atoms): 220 to 976 s each on 16 vCPUs (Intel Xeon)."]}